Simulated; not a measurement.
{"formula": "Sc3FeRu2", "space_group": "P4/mmm", "property": "Mössbauer parameters", "of": {"nucleus": "99Ru"}, "method": {"name": "r²SCAN", "program": "dft", "known_error": "In our tests its isomer shifts missed 11 measured ones by 0.06 mm/s on average, of a range of 1.9."}, "notes": ["The parameters are for atoms at rest. Velocities are for the γ ray of 89.4 keV. The coupling is eQVzz, for the excited level's tabulated quadrupole moment Q of +231 mb (Stone, IAEA, INDC(NDS)-0833, 2021).", "The hyperfine field rests on the calculated magnetic order, leaves out its orbital and dipolar parts, which can be as large, and isn't given as a value. In our tests on two oxides, with parallel spins, it was 0.9 and 2.9 times the measured one.", "The isomer shift is against Ru metal, from the density at the nucleus by a straight line that is fitted to the measured shifts of 11 sites. Four of those are complex ions, which we calculated in salts of our own choice. We haven't compared this nucleus's calculated couplings with measured ones.", "The gradients are those of the magnetic state, whose order, uneven filling of the orbitals or slight distortion can give a site a gradient or an asymmetry that the structure's symmetry forbids.", "The remaining notes are on the crystal's structure and ground state.", "r²SCAN puts the magnetic metals Cr, Fe and Co too low in energy beside many of their compounds, so one that has been made can seem unstable, most of all where that element is among its competing phases.", "r²SCAN can give a metal moments that are too large, or that the real one lacks, and can choose the wrong order."], "caution": "Some of these results are doubtful; see the notes after them.", "values": {"sites": {"Ru": {"isomer_shift_mm_per_s": -0.12, "quadrupole_coupling_mm_per_s": -0.11, "Vzz_1e21_V_per_m2": -1.37, "asymmetry": 0, "Vzz_axis": "along c (towards a neighbouring Fe)", "contact_hyperfine_field_T": null}}}, "structure": {"cell": {"a": 3.276, "c": 9.3}, "sites": [["Sc", "1a", 0, 0, 0], ["Sc", "2g", 0, 0, 0.33], ["Fe", "1d", 0.5, 0.5, 0.5], ["Ru", "2h", 0.5, 0.5, 0.1768]], "relaxed_in": "r²SCAN", "starting_structure": "a calculated one from the Alexandria database"}, "ground_state": {"method": "r²SCAN", "program": "dft", "energy_above_hull_meV_per_atom": 90, "magnetic_order": "antiferromagnetic"}, "notes_on_the_results": {"notes": ["At Ru, a coarser mesh of k-points changes the quadrupole coupling by 0.01 mm/s.", "At Ru the calculation gives a contact hyperfine field of size 1.0 T.", "By Löwdin's projections, Ru's d orbitals hold 7.61 electrons, and dxy + dx²−y² − (dxz + dyz)/2 − dz² is −0.02, with z along the axis of Vzz. These counts move charge from anions to cations, so they compare only between sites with like neighbours, and to about 0.03 electron. A positive imbalance makes Vzz more positive, but uneven p orbitals, which aren't counted, often outweigh it."]}, "run_times": {"this_property": ["r²SCAN single point with electric field gradients, 2 runs (12 atoms, spin-polarised): 11 s (484 k-points) and 28 s (968 k-points) on 16 vCPUs (AMD EPYC).", "r²SCAN single point (12 atoms, 484 k-points, spin-polarised): 28 s on 16 vCPUs (Intel Xeon).", "Together these used 18 vCPU-minutes."]}}